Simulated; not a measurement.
{"formula": "V2Ru5Ge", "space_group": "Pbam", "property": "electric field gradients and quadrupole couplings", "method": {"name": "r²SCAN", "program": "dft", "known_error": "In our tests on 74 crystals, 83 quadrupole couplings of various elements lay typically 10% from the measured ones, and within 25% four times in five, though small ones can be far off."}, "notes": ["The gradients are for atoms at rest. Vzz is the tensor's principal value of largest size. A coupling is the size of eQVzz/h, for the isotope's tabulated quadrupole moment Q (Stone, IAEA, INDC(NDS)-0833, 2021). A site's number counts its element's sites in the structure's order."], "caution": "Some of these results are doubtful; see the notes after them.", "values": {"sites": {"V": {"Vzz_1e21_V_per_m2": -2.17, "asymmetry": 0.84, "Vzz_axis": "at 43° to its shortest bond (to Ru)", "isotope": "51V", "quadrupole_coupling_size_MHz": 2.72, "highest_NQR_line_MHz": 0.539}, "Ru1": {"Vzz_1e21_V_per_m2": 8.15, "asymmetry": 0.09, "isotope": "101Ru", "quadrupole_coupling_size_MHz": 90.6, "highest_NQR_line_MHz": 27.1}, "Ru2": {"Vzz_1e21_V_per_m2": -3.11, "asymmetry": 0.19, "isotope": "101Ru", "quadrupole_coupling_size_MHz": 34.6, "highest_NQR_line_MHz": 10.3}, "Ru3": {"Vzz_1e21_V_per_m2": 4.66, "asymmetry": 0.13, "isotope": "101Ru", "quadrupole_coupling_size_MHz": 51.8, "highest_NQR_line_MHz": 15.5}, "Ge": {"Vzz_1e21_V_per_m2": 5.58, "asymmetry": 0.08, "isotope": "73Ge", "quadrupole_coupling_size_MHz": 26.4, "highest_NQR_line_MHz": 4.4}}}, "structure": {"cell": {"a": 5.247, "b": 10.105, "c": 4.055}, "sites": [["V", "4g", 0.1487, 0.1401, 0], ["Ru", "2b", 0, 0, 0.5], ["Ru", "4g", 0.1789, 0.3879, 0], ["Ru", "4h", 0.1184, 0.738, 0.5], ["Ge", "2d", 0, 0.5, 0.5]], "relaxed_in": "r²SCAN", "starting_structure": "a calculated one from the Alexandria database"}, "ground_state": {"method": "r²SCAN", "program": "dft", "energy_above_hull_meV_per_atom": 12, "magnetic_order": "none"}, "notes_on_the_results": {"notes": ["By Löwdin's projections, V's d orbitals hold 3.77 electrons, and dxy + dx²−y² − (dxz + dyz)/2 − dz² is −0.10, with z along the axis of Vzz. These counts move charge from anions to cations, so they compare only between sites with like neighbours, and to about 0.03 electron. A positive imbalance makes Vzz more positive, but uneven p orbitals, which aren't counted, often outweigh it.", "At Ru1, Ru2, Ru3 and Ge, a coarser mesh of k-points may change the gradient by up to a quarter, or by 0.04 × 10²¹ V/m² where it is small.", "Where the asymmetry is near 1, Vzz's sign and axis say little."]}, "run_times": {"this_property": ["r²SCAN single point with electric field gradients, 2 runs (16 atoms): 16 s (400 k-points) and 30 s (864 k-points) on 16 vCPUs (AMD EPYC).", "r²SCAN single point (16 atoms, 400 k-points): 16 s on 16 vCPUs (AMD EPYC).", "Together these used 17 vCPU-minutes."]}}